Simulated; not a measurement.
{"series": "Binding of L, with a charge of −2, to give Co(II) with 1 × L, at a net charge of 0", "what_changes": "the ligand L", "about": "These values are gathered from the members' own records, and the series may have further members that aren't given here. A pair of members is compared in the methods that have both. The methods disagree on it if two put it in opposite orders, each by more than any stated margin, and it's otherwise too close to tell if one is within that margin. Signs are counted likewise. A percentage is null where the mean size is within the margin. Agreement between methods doesn't show that they're right.", "quantities": [{"quantity": "log₁₀ K of binding, with 12 outer waters", "methods_and_checks": ["Single points in def2-TZVPD and SMD water, with any CCSD(T) in a local approximation (DLPNO) and near its basis limit, on B3LYP-D4's structures and vibrations of the lowest forms that a learned potential proposed, at 25 °C. Any CCSD(T) has ωB97M-V's outer waters. All methods share their arrangements, which scatter by about 6 kJ/mol a solute, so small differences between members may be chance. Against 553 binding constants that were measured, or follow from measured constants, ωB97M-V's values with 12 outer waters were 2.5 powers of ten off on average (50% of their mean size), with a mean error of +1.8. The other methods' average misses were: PBE0-D3(BJ) 3.3, r²SCAN-D4 2.9, CCSD(T) 2.5 (on 131). Between like-charged cases that differ only in the ion or the ligand, the 2741 changes were off by 67% of their measured mean size, and 92% of the 1754 of a power of ten or more had the right sign. Within one oxidation state, the 2708 changes were off by 67% of their measured mean size, and 92% of the 1736 of a power of ten or more had the right sign. The check of ωB97M-V, whose marks were 2 powers of ten, 50% and 85%, was missed."], "members": [{"member": "1-hydroxyethane-1,1-diphosphonate, as C₂H₆O₇P₂²⁻", "note": "[Co(H₂O)₆]²⁺ + C₂H₆O₇P₂²⁻ ⇌ [Co(C₂H₆O₇P₂)(H₂O)₄] + 2 H₂O.", "ωB97M-V": 7.8, "PBE0-D3(BJ)": 9.8, "r²SCAN-D4": 8.7}, {"member": "L-aspartate, as C₄H₅NO₄²⁻", "note": "[Co(H₂O)₆]²⁺ + C₄H₅NO₄²⁻ ⇌ [Co(C₄H₅NO₄)(H₂O)₃] + 3 H₂O.", "ωB97M-V": 13.4, "PBE0-D3(BJ)": 15.7, "r²SCAN-D4": 15.3}, {"member": "L-cysteinate, as C₃H₅NO₂S²⁻", "note": "[Co(H₂O)₆]²⁺ + C₃H₅NO₂S²⁻ ⇌ [Co(C₃H₅NO₂S)(H₂O)₃] + 3 H₂O.", "ωB97M-V": 11.9, "PBE0-D3(BJ)": 14.1, "r²SCAN-D4": 13.4}, {"member": "L-glutamate, as C₅H₇NO₄²⁻", "note": "[Co(H₂O)₆]²⁺ + C₅H₇NO₄²⁻ ⇌ [Co(C₅H₇NO₄)(H₂O)₃] + 3 H₂O.", "ωB97M-V": 10.0, "PBE0-D3(BJ)": 12.0, "r²SCAN-D4": 11.1}, {"member": "L-malate, as C₄H₄O₅²⁻", "note": "[Co(H₂O)₆]²⁺ + C₄H₄O₅²⁻ ⇌ [Co(C₄H₄O₅)(H₂O)₃] + 3 H₂O.", "ωB97M-V": 6.7, "PBE0-D3(BJ)": 8.7, "r²SCAN-D4": 8.6}, {"member": "L-tartrate, as C₄H₄O₆²⁻", "note": "[Co(H₂O)₆]²⁺ + C₄H₄O₆²⁻ ⇌ [Co(C₄H₄O₆)(H₂O)₃] + 3 H₂O.", "ωB97M-V": 5.5, "PBE0-D3(BJ)": 8.1, "r²SCAN-D4": 7.2}, {"member": "carbonate, as CO₃²⁻", "note": "[Co(H₂O)₆]²⁺ + CO₃²⁻ ⇌ [Co(CO₃)(H₂O)₄] + 2 H₂O.", "ωB97M-V": 8.3, "PBE0-D3(BJ)": 9.7, "r²SCAN-D4": 9.2}, {"member": "catecholate, as C₆H₄O₂²⁻", "note": "[Co(H₂O)₆]²⁺ + C₆H₄O₂²⁻ ⇌ [Co(C₆H₄O₂)(H₂O)₄] + 2 H₂O.", "ωB97M-V": 16.3, "PBE0-D3(BJ)": 16.1, "r²SCAN-D4": 15.6}, {"member": "dipicolinate, as C₇H₃NO₄²⁻", "note": "[Co(H₂O)₆]²⁺ + C₇H₃NO₄²⁻ ⇌ [Co(C₇H₃NO₄)(H₂O)₃] + 3 H₂O. Its record lists a doubt.", "ωB97M-V": 9.7, "PBE0-D3(BJ)": 12.3, "r²SCAN-D4": 11.8}, {"member": "iminodiacetate, as C₄H₅NO₄²⁻", "note": "[Co(H₂O)₆]²⁺ + C₄H₅NO₄²⁻ ⇌ [Co(C₄H₅NO₄)(H₂O)₃] + 3 H₂O. Its record lists a doubt.", "ωB97M-V": 13.3, "PBE0-D3(BJ)": 15.2, "r²SCAN-D4": 14.7}, {"member": "maleate, as C₄H₂O₄²⁻", "note": "[Co(H₂O)₆]²⁺ + C₄H₂O₄²⁻ ⇌ [Co(C₄H₂O₄)(H₂O)₅] + H₂O.", "ωB97M-V": 5.5, "PBE0-D3(BJ)": 6.3, "r²SCAN-D4": 6.3}, {"member": "malonate, as C₃H₂O₄²⁻", "note": "[Co(H₂O)₆]²⁺ + C₃H₂O₄²⁻ ⇌ [Co(C₃H₂O₄)(H₂O)₄] + 2 H₂O.", "ωB97M-V": 5.0, "PBE0-D3(BJ)": 6.7, "r²SCAN-D4": 6.3}, {"member": "oxalate, as C₂O₄²⁻", "note": "[Co(H₂O)₆]²⁺ + C₂O₄²⁻ ⇌ [Co(C₂O₄)(H₂O)₄] + 2 H₂O.", "ωB97M-V": 8.5, "PBE0-D3(BJ)": 9.8, "r²SCAN-D4": 9.5}, {"member": "phosphate, as HPO₄²⁻", "note": "[Co(H₂O)₆]²⁺ + HPO₄²⁻ ⇌ [Co(HPO₄)(H₂O)₅] + H₂O. Its record lists a doubt.", "ωB97M-V": 4.7, "PBE0-D3(BJ)": 6.0, "r²SCAN-D4": 5.2}, {"member": "phthalate, as C₈H₄O₄²⁻", "note": "[Co(H₂O)₆]²⁺ + C₈H₄O₄²⁻ ⇌ [Co(C₈H₄O₄)(H₂O)₅] + H₂O.", "ωB97M-V": 3.1, "PBE0-D3(BJ)": 4.1, "r²SCAN-D4": 3.7}, {"member": "pyrophosphate, as H₂P₂O₇²⁻", "note": "[Co(H₂O)₆]²⁺ + H₂P₂O₇²⁻ ⇌ [Co(H₂P₂O₇)(H₂O)₄] + 2 H₂O.", "ωB97M-V": 2.8, "PBE0-D3(BJ)": 3.3, "r²SCAN-D4": 2.4}, {"member": "salicylate, as C₇H₄O₃²⁻", "note": "[Co(H₂O)₆]²⁺ + C₇H₄O₃²⁻ ⇌ [Co(C₇H₄O₃)(H₂O)₄] + 2 H₂O.", "ωB97M-V": 10.3, "PBE0-D3(BJ)": 11.4, "r²SCAN-D4": 11.4}, {"member": "succinate, as C₄H₄O₄²⁻", "note": "[Co(H₂O)₆]²⁺ + C₄H₄O₄²⁻ ⇌ [Co(C₄H₄O₄)(H₂O)₅] + H₂O.", "ωB97M-V": 6.5, "PBE0-D3(BJ)": 7.5, "r²SCAN-D4": 6.8}, {"member": "sulfate, as SO₄²⁻", "note": "[Co(H₂O)₆]²⁺ + SO₄²⁻ ⇌ [Co(SO₄)(H₂O)₅] + H₂O.", "ωB97M-V": 4.7, "PBE0-D3(BJ)": 6.3, "r²SCAN-D4": 6.0}, {"member": "sulfite, as SO₃²⁻", "note": "[Co(H₂O)₆]²⁺ + SO₃²⁻ ⇌ [Co(SO₃)(H₂O)₅] + H₂O.", "ωB97M-V": 5.6, "PBE0-D3(BJ)": 7.5, "r²SCAN-D4": 6.4}, {"member": "thioglycolate, as C₂H₂O₂S²⁻", "note": "[Co(H₂O)₆]²⁺ + C₂H₂O₂S²⁻ ⇌ [Co(C₂H₂O₂S)(H₂O)₄] + 2 H₂O.", "ωB97M-V": 9.3, "PBE0-D3(BJ)": 10.9, "r²SCAN-D4": 11.0}, {"member": "thiosulfate, as S₂O₃²⁻", "note": "[Co(H₂O)₆]²⁺ + S₂O₃²⁻ ⇌ [Co(S₂O₃)(H₂O)₅] + H₂O.", "ωB97M-V": 6.3, "PBE0-D3(BJ)": 8.0, "r²SCAN-D4": 7.9}], "agreement": {"margin": 0.5, "all methods": {"on_each_member's_sign": {"agree": 22, "disagree": 0}, "on_each_pair's_order": {"agree": 197, "disagree": 2, "too_close_to_tell": 32}}, "PBE0-D3(BJ) against ωB97M-V": {"on_each_member's_sign": {"agree": 22, "disagree": 0}, "on_each_pair's_order": {"agree": 203, "disagree": 2, "too_close_to_tell": 26}, "mean_difference": 1.56, "mean_absolute_difference_as_percent_of_the_mean_size": 19.8, "mean_absolute_difference_in_changes_between_members_as_percent_of_their_mean_size": 19.1}, "r²SCAN-D4 against ωB97M-V": {"on_each_member's_sign": {"agree": 22, "disagree": 0}, "on_each_pair's_order": {"agree": 201, "disagree": 0, "too_close_to_tell": 30}, "mean_difference": 1.06, "mean_absolute_difference_as_percent_of_the_mean_size": 14.6, "mean_absolute_difference_in_changes_between_members_as_percent_of_their_mean_size": 19.7}}}, {"quantity": "log₁₀ K of binding, with no outer waters", "methods_and_checks": ["Single points in def2-TZVPD and SMD water, with any CCSD(T) in a local approximation (DLPNO) and near its basis limit, on B3LYP-D4's structures and vibrations of the lowest forms that a learned potential proposed, at 25 °C. Each species' form was chosen by ωB97M-V, allowing for outer waters, and so needn't be its lowest without them, or in another method. Against 553 binding constants that were measured, or follow from measured constants, ωB97M-V's values with no outer waters were 9.3 powers of ten off on average (185% of their mean size), with a mean error of +9.3. The other methods' average misses were: PBE0-D3(BJ) 10.0, r²SCAN-D4 10.1, LC-ωPBE-D3(BJ) 10.4, CCSD(T) 9.1 (on 188). Between like-charged cases that differ only in the ion or the ligand, the 2741 changes were off by 121% of their measured mean size, and 93% of the 1754 of a power of ten or more had the right sign. Within one oxidation state, the 2708 changes were off by 120% of their measured mean size, and 93% of the 1736 of a power of ten or more had the right sign. The check of ωB97M-V, whose marks were 2 powers of ten, 50% and 85%, was missed."], "members": [{"member": "1-hydroxyethane-1,1-diphosphonate, as C₂H₆O₇P₂²⁻", "note": "[Co(H₂O)₆]²⁺ + C₂H₆O₇P₂²⁻ ⇌ [Co(C₂H₆O₇P₂)(H₂O)₄] + 2 H₂O.", "ωB97M-V": 13.8, "PBE0-D3(BJ)": 14.7, "r²SCAN-D4": 14.4, "LC-ωPBE-D3(BJ)": 14.7}, {"member": "L-aspartate, as C₄H₅NO₄²⁻", "note": "[Co(H₂O)₆]²⁺ + C₄H₅NO₄²⁻ ⇌ [Co(C₄H₅NO₄)(H₂O)₃] + 3 H₂O.", "ωB97M-V": 20.2, "PBE0-D3(BJ)": 21.0, "r²SCAN-D4": 20.9, "LC-ωPBE-D3(BJ)": 22.3}, {"member": "L-cysteinate, as C₃H₅NO₂S²⁻", "note": "[Co(H₂O)₆]²⁺ + C₃H₅NO₂S²⁻ ⇌ [Co(C₃H₅NO₂S)(H₂O)₃] + 3 H₂O.", "ωB97M-V": 26.4, "PBE0-D3(BJ)": 28.2, "r²SCAN-D4": 28.7, "LC-ωPBE-D3(BJ)": 30.3}, {"member": "L-glutamate, as C₅H₇NO₄²⁻", "note": "[Co(H₂O)₆]²⁺ + C₅H₇NO₄²⁻ ⇌ [Co(C₅H₇NO₄)(H₂O)₃] + 3 H₂O.", "ωB97M-V": 20.3, "PBE0-D3(BJ)": 21.2, "r²SCAN-D4": 20.8, "LC-ωPBE-D3(BJ)": 22.3}, {"member": "L-malate, as C₄H₄O₅²⁻", "note": "[Co(H₂O)₆]²⁺ + C₄H₄O₅²⁻ ⇌ [Co(C₄H₄O₅)(H₂O)₃] + 3 H₂O.", "ωB97M-V": 13.9, "PBE0-D3(BJ)": 13.6, "r²SCAN-D4": 14.0, "LC-ωPBE-D3(BJ)": 14.8}, {"member": "L-tartrate, as C₄H₄O₆²⁻", "note": "[Co(H₂O)₆]²⁺ + C₄H₄O₆²⁻ ⇌ [Co(C₄H₄O₆)(H₂O)₃] + 3 H₂O.", "ωB97M-V": 10.4, "PBE0-D3(BJ)": 10.3, "r²SCAN-D4": 10.3, "LC-ωPBE-D3(BJ)": 11.2}, {"member": "carbonate, as CO₃²⁻", "note": "[Co(H₂O)₆]²⁺ + CO₃²⁻ ⇌ [Co(CO₃)(H₂O)₄] + 2 H₂O.", "ωB97M-V": 16.4, "PBE0-D3(BJ)": 16.7, "r²SCAN-D4": 17.9, "LC-ωPBE-D3(BJ)": 16.8}, {"member": "catecholate, as C₆H₄O₂²⁻", "note": "[Co(H₂O)₆]²⁺ + C₆H₄O₂²⁻ ⇌ [Co(C₆H₄O₂)(H₂O)₄] + 2 H₂O.", "ωB97M-V": 23.9, "PBE0-D3(BJ)": 23.8, "r²SCAN-D4": 24.7, "LC-ωPBE-D3(BJ)": 24.8}, {"member": "dipicolinate, as C₇H₃NO₄²⁻", "note": "[Co(H₂O)₆]²⁺ + C₇H₃NO₄²⁻ ⇌ [Co(C₇H₃NO₄)(H₂O)₃] + 3 H₂O. Its record lists a doubt.", "ωB97M-V": 18.6, "PBE0-D3(BJ)": 19.7, "r²SCAN-D4": 20.6, "LC-ωPBE-D3(BJ)": 20.9}, {"member": "iminodiacetate, as C₄H₅NO₄²⁻", "note": "[Co(H₂O)₆]²⁺ + C₄H₅NO₄²⁻ ⇌ [Co(C₄H₅NO₄)(H₂O)₃] + 3 H₂O. Its record lists a doubt.", "ωB97M-V": 20.7, "PBE0-D3(BJ)": 21.5, "r²SCAN-D4": 21.2, "LC-ωPBE-D3(BJ)": 22.9}, {"member": "maleate, as C₄H₂O₄²⁻", "note": "[Co(H₂O)₆]²⁺ + C₄H₂O₄²⁻ ⇌ [Co(C₄H₂O₄)(H₂O)₅] + H₂O.", "ωB97M-V": 10.9, "PBE0-D3(BJ)": 11.4, "r²SCAN-D4": 12.6, "LC-ωPBE-D3(BJ)": 10.5}, {"member": "malonate, as C₃H₂O₄²⁻", "note": "[Co(H₂O)₆]²⁺ + C₃H₂O₄²⁻ ⇌ [Co(C₃H₂O₄)(H₂O)₄] + 2 H₂O.", "ωB97M-V": 12.8, "PBE0-D3(BJ)": 13.0, "r²SCAN-D4": 13.6, "LC-ωPBE-D3(BJ)": 13.2}, {"member": "oxalate, as C₂O₄²⁻", "note": "[Co(H₂O)₆]²⁺ + C₂O₄²⁻ ⇌ [Co(C₂O₄)(H₂O)₄] + 2 H₂O.", "ωB97M-V": 14.5, "PBE0-D3(BJ)": 14.3, "r²SCAN-D4": 14.9, "LC-ωPBE-D3(BJ)": 14.9}, {"member": "phosphate, as HPO₄²⁻", "note": "[Co(H₂O)₆]²⁺ + HPO₄²⁻ ⇌ [Co(HPO₄)(H₂O)₅] + H₂O. Its record lists a doubt.", "ωB97M-V": 12.8, "PBE0-D3(BJ)": 13.8, "r²SCAN-D4": 14.5, "LC-ωPBE-D3(BJ)": 13.1}, {"member": "phthalate, as C₈H₄O₄²⁻", "note": "[Co(H₂O)₆]²⁺ + C₈H₄O₄²⁻ ⇌ [Co(C₈H₄O₄)(H₂O)₅] + H₂O.", "ωB97M-V": 11.7, "PBE0-D3(BJ)": 12.4, "r²SCAN-D4": 13.2, "LC-ωPBE-D3(BJ)": 11.3}, {"member": "pyrophosphate, as H₂P₂O₇²⁻", "note": "[Co(H₂O)₆]²⁺ + H₂P₂O₇²⁻ ⇌ [Co(H₂P₂O₇)(H₂O)₄] + 2 H₂O.", "ωB97M-V": 12.8, "PBE0-D3(BJ)": 13.1, "r²SCAN-D4": 13.0, "LC-ωPBE-D3(BJ)": 13.3}, {"member": "salicylate, as C₇H₄O₃²⁻", "note": "[Co(H₂O)₆]²⁺ + C₇H₄O₃²⁻ ⇌ [Co(C₇H₄O₃)(H₂O)₄] + 2 H₂O.", "ωB97M-V": 19.0, "PBE0-D3(BJ)": 19.2, "r²SCAN-D4": 20.3, "LC-ωPBE-D3(BJ)": 19.6}, {"member": "succinate, as C₄H₄O₄²⁻", "note": "[Co(H₂O)₆]²⁺ + C₄H₄O₄²⁻ ⇌ [Co(C₄H₄O₄)(H₂O)₅] + H₂O.", "ωB97M-V": 13.0, "PBE0-D3(BJ)": 13.5, "r²SCAN-D4": 14.4, "LC-ωPBE-D3(BJ)": 12.5}, {"member": "sulfate, as SO₄²⁻", "note": "[Co(H₂O)₆]²⁺ + SO₄²⁻ ⇌ [Co(SO₄)(H₂O)₅] + H₂O.", "ωB97M-V": 10.2, "PBE0-D3(BJ)": 11.0, "r²SCAN-D4": 11.8, "LC-ωPBE-D3(BJ)": 10.3}, {"member": "sulfite, as SO₃²⁻", "note": "[Co(H₂O)₆]²⁺ + SO₃²⁻ ⇌ [Co(SO₃)(H₂O)₅] + H₂O.", "ωB97M-V": 15.1, "PBE0-D3(BJ)": 16.1, "r²SCAN-D4": 17.2, "LC-ωPBE-D3(BJ)": 15.4}, {"member": "thioglycolate, as C₂H₂O₂S²⁻", "note": "[Co(H₂O)₆]²⁺ + C₂H₂O₂S²⁻ ⇌ [Co(C₂H₂O₂S)(H₂O)₄] + 2 H₂O.", "ωB97M-V": 21.4, "PBE0-D3(BJ)": 22.9, "r²SCAN-D4": 24.1, "LC-ωPBE-D3(BJ)": 23.9}, {"member": "thiosulfate, as S₂O₃²⁻", "note": "[Co(H₂O)₆]²⁺ + S₂O₃²⁻ ⇌ [Co(S₂O₃)(H₂O)₅] + H₂O.", "ωB97M-V": 10.7, "PBE0-D3(BJ)": 12.8, "r²SCAN-D4": 13.7, "LC-ωPBE-D3(BJ)": 12.4}], "agreement": {"margin": 0.5, "all methods": {"on_each_member's_sign": {"agree": 22, "disagree": 0}, "on_each_pair's_order": {"agree": 191, "disagree": 6, "too_close_to_tell": 34}}, "PBE0-D3(BJ) against ωB97M-V": {"on_each_member's_sign": {"agree": 22, "disagree": 0}, "on_each_pair's_order": {"agree": 206, "disagree": 0, "too_close_to_tell": 25}, "mean_difference": 0.668, "mean_absolute_difference_as_percent_of_the_mean_size": 4.6, "mean_absolute_difference_in_changes_between_members_as_percent_of_their_mean_size": 13.3}, "r²SCAN-D4 against ωB97M-V": {"on_each_member's_sign": {"agree": 22, "disagree": 0}, "on_each_pair's_order": {"agree": 197, "disagree": 1, "too_close_to_tell": 33}, "mean_difference": 1.24, "mean_absolute_difference_as_percent_of_the_mean_size": 7.9, "mean_absolute_difference_in_changes_between_members_as_percent_of_their_mean_size": 18.6}, "LC-ωPBE-D3(BJ) against ωB97M-V": {"on_each_member's_sign": {"agree": 22, "disagree": 0}, "on_each_pair's_order": {"agree": 208, "disagree": 1, "too_close_to_tell": 22}, "mean_difference": 0.995, "mean_absolute_difference_as_percent_of_the_mean_size": 7.0, "mean_absolute_difference_in_changes_between_members_as_percent_of_their_mean_size": 23.1}}}, {"quantity": "the product's shortest bond from the centre to that ligand, in Å", "methods_and_checks": ["B3LYP-D4 in C-PCM water, with no outer waters. Each species' form was chosen by ωB97M-V, allowing for outer waters, and so needn't be its lowest without them, or in another method."], "members": [{"member": "1-hydroxyethane-1,1-diphosphonate, as C₂H₆O₇P₂²⁻", "note": "In [Co(C₂H₆O₇P₂)(H₂O)₄].", "B3LYP-D4": 2.094}, {"member": "L-aspartate, as C₄H₅NO₄²⁻", "note": "In [Co(C₄H₅NO₄)(H₂O)₃].", "B3LYP-D4": 2.068}, {"member": "L-cysteinate, as C₃H₅NO₂S²⁻", "note": "In [Co(C₃H₅NO₂S)(H₂O)₃].", "B3LYP-D4": 2.137}, {"member": "L-glutamate, as C₅H₇NO₄²⁻", "note": "In [Co(C₅H₇NO₄)(H₂O)₃].", "B3LYP-D4": 2.059}, {"member": "L-malate, as C₄H₄O₅²⁻", "note": "In [Co(C₄H₄O₅)(H₂O)₃].", "B3LYP-D4": 2.047}, {"member": "L-tartrate, as C₄H₄O₆²⁻", "note": "In [Co(C₄H₄O₆)(H₂O)₃].", "B3LYP-D4": 2.064}, {"member": "carbonate, as CO₃²⁻", "note": "In [Co(CO₃)(H₂O)₄].", "B3LYP-D4": 2.088}, {"member": "catecholate, as C₆H₄O₂²⁻", "note": "In [Co(C₆H₄O₂)(H₂O)₄].", "B3LYP-D4": 2.014}, {"member": "dipicolinate, as C₇H₃NO₄²⁻", "note": "In [Co(C₇H₃NO₄)(H₂O)₃].", "B3LYP-D4": 2.043}, {"member": "iminodiacetate, as C₄H₅NO₄²⁻", "note": "In [Co(C₄H₅NO₄)(H₂O)₃].", "B3LYP-D4": 2.066}, {"member": "maleate, as C₄H₂O₄²⁻", "note": "In [Co(C₄H₂O₄)(H₂O)₅].", "B3LYP-D4": 2.067}, {"member": "malonate, as C₃H₂O₄²⁻", "note": "In [Co(C₃H₂O₄)(H₂O)₄].", "B3LYP-D4": 2.044}, {"member": "oxalate, as C₂O₄²⁻", "note": "In [Co(C₂O₄)(H₂O)₄].", "B3LYP-D4": 2.066}, {"member": "phosphate, as HPO₄²⁻", "note": "In [Co(HPO₄)(H₂O)₅].", "B3LYP-D4": 2.037}, {"member": "phthalate, as C₈H₄O₄²⁻", "note": "In [Co(C₈H₄O₄)(H₂O)₅].", "B3LYP-D4": 2.044}, {"member": "pyrophosphate, as H₂P₂O₇²⁻", "note": "In [Co(H₂P₂O₇)(H₂O)₄].", "B3LYP-D4": 2.091}, {"member": "salicylate, as C₇H₄O₃²⁻", "note": "In [Co(C₇H₄O₃)(H₂O)₄].", "B3LYP-D4": 1.971}, {"member": "succinate, as C₄H₄O₄²⁻", "note": "In [Co(C₄H₄O₄)(H₂O)₅].", "B3LYP-D4": 2.056}, {"member": "sulfate, as SO₄²⁻", "note": "In [Co(SO₄)(H₂O)₅].", "B3LYP-D4": 2.071}, {"member": "sulfite, as SO₃²⁻", "note": "In [Co(SO₃)(H₂O)₅].", "B3LYP-D4": 2.072}, {"member": "thioglycolate, as C₂H₂O₂S²⁻", "note": "In [Co(C₂H₂O₂S)(H₂O)₄].", "B3LYP-D4": 2.087}, {"member": "thiosulfate, as S₂O₃²⁻", "note": "In [Co(S₂O₃)(H₂O)₅].", "B3LYP-D4": 2.413}]}]}